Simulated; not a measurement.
{"formula": "Zn2SeS", "space_group": "R3m", "property": "point defect", "of": {"defect": "interstitial S"}, "method": {"name": "HSE06 supercell at one k-point, with the atoms held where r²SCAN left them after a search in PBEsol, and corrected for its size", "program": "VASP 6.6.1, with our DFT code for the band gap and the permittivities, and pydefect 0.10.1 for the correction", "known_error": "This sort of defect wasn't checked systematically, but donors' levels deeper than 0.1 eV were 0.3 eV from measured ones on average, and anion vacancies' 0.5 eV."}, "notes": ["Charges from +2 to −2 were calculated, in a supercell of 48 atoms whose images lie 10.3 Å apart. There, at one mean-value k-point, away from Γ, VASP relaxed 16 defect structures with PBEsol, and then, with r²SCAN, the best at each charge that the defect held. A relaxation stops, often at its first step in the second functional, once it is predicted to gain under 4 meV more in the first or 8 meV in the second, and that gain is counted. One that runs out of steps may have up to 50 meV left. The size correction (after Kumagai and Oba) uses a static permittivity of 9.0 to 9.1 by axis.", "Each charge's spin was chosen in PBEsol, at a k-point that splits degenerate levels, so a higher one may be the true one. Only its likeliest places were calculated, so a lower one may have been missed. Only the nearest neighbours are listed, so longer bonds may be left out.", "The remaining notes are on the crystal's structure and ground state.", "The gap in r²SCAN is typically 20 to 30% too narrow, by our tests."], "caution": "Some of these results are doubtful; see the notes after them.", "values": {"host_band_gap_eV": 2.61, "stable_charges": [1, 0], "transition_levels": [{"charges": "+1/0", "above_valence_band_eV": 0.22, "below_conduction_band_eV": 2.39}]}, "structure": {"cell": {"a": 3.908, "c": 19.163}, "sites": [["Zn", "3a", 0, 0, 0], ["Zn", "3a", 0, 0, 0.4926], ["Se", "3a", 0, 0, 0.6207], ["S", "3a", 0, 0, 0.1216]], "relaxed_in": "r²SCAN", "starting_structure": "a calculated one from the Materials Project"}, "ground_state": {"method": "r²SCAN", "program": "our DFT code", "energy_above_hull_meV_per_atom": 13, "magnetic_order": "none"}, "notes_on_the_results": {"notes": ["VASP then ran HSE06 on five of the defect's structures and on the perfect cell, with the atoms held. Those are the states that were stable in r²SCAN or might become so, and the hybrid hasn't tested any other charge. The valence-band top is the perfect cell's highest level, moved by r²SCAN's step from its k-point to the true top, and the gap of 2.6 eV is HSE06's by our DFT code.", "As the Fermi level rises through the gap, the defect's charge goes from +1 to 0. (+1/0) lies 0.22 eV above the valence-band top and 2.39 eV below the conduction-band bottom. No negative state was found to be stable in the gap (though the crossing (0/−2) lies only 0.14 eV inside the conduction band).", "Counting from the valence-band top, the study from r²SCAN's energies, in the same gap, has (+1/0) at 0.30 eV.", "At a charge of 0, it has 1 S at 2.05 Å and 2 Zn at 2.27 to 2.32 Å, and one S atom has moved 1.1 Å away from it. At a charge of +1, with one unpaired electron and 66% of the atoms' spin on two S, it has 1 S at 1.99 Å and 2 Zn at 2.33 to 2.38 Å, and one S atom has moved 1.2 Å away from it.", "HSE06 often makes so wide a gap too narrow, by a few tenths of an eV or, in the widest, by over 2 eV, so levels may lie further from one edge or both than is given, and one just inside the true gap may be missed.", "Another form of this crystal is 3 meV per atom lower, so this one may be unstable to a distortion that this supercell can't hold."]}, "run_times": {"this_property": ["Our DFT code, r²SCAN single point (4 atoms, 108 k-points): 5 s on 4 vCPUs (AMD EPYC).", "Our DFT code, HSE06 single point (4 atoms, 108 k-points): 12 s on 16 vCPUs (AMD EPYC).", "Our DFT code, r²SCAN single point with band energies (4 atoms, 256 k-points, bands at 4 k-points): 6 s on 4 vCPUs (AMD EPYC).", "Our DFT code, r²SCAN DFPT Γ-point phonons, permittivity and Born charges with their ground state (4 atoms, 196 k-points, further k-points of its own for the field's response): 41 s on 4 vCPUs (AMD EPYC).", "pydefect, finite-size charge corrections, 25 runs: 2 to 4 s each on 4 vCPUs (AMD EPYC), summing to 66 s.", "Its runs, timed or not, include those on the perfect crystal, and the semilocal search for the defect's structures."]}}